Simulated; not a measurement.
{"formula": "Ta6RhAu", "space_group": "Pm-3", "property": "orbital make-up of the electronic states", "method": {"name": "r²SCAN, with Löwdin's projections of the states", "program": "our DFT code", "known_error": "In our tests on 61 crystals, our DFT code and VASP agreed within 0.05 eV on a centre and 1 point on a share nine times in ten, but another choice of orbitals often changes a share by 10 to 60% of itself, and typically moves a centre by 0.1 eV, or by 0.3 for an early metal's d and 0.7 for a metal's p."}, "notes": ["Our DFT code projects the states on free atoms' orbitals, made orthogonal by Löwdin's method, and our own script averages over energy, so counts and shares are approximate.", "A shell's centre is the mean energy of the middle 80% of its filled states, over all its element's atoms, and its marks are the means around their 10% and 90% points. Its count includes its share of the bonds, so a formally empty shell has one too.", "Energies are from the Fermi level, and states are counted down to −12 eV, or −17 for Ta 5d. A shell may have gaps between its marks, so its centre is a mean and needn't be a level. Weight in a distant band can pull a mark far out, and the centre too.", "Densities of states are of both spins, and are converged to about 5%, except beside narrow peaks and in dips. Those at the Fermi level are averaged over about 0.1 eV, so beside a steep edge they take in its tail.", "The rest of the states lies in shells that aren't named, such as most elements' outer s, or in no orbital, as between the atoms. Most metals' empty p shells aren't projected on, so their neighbours' counts and shares take in part of that weight.", "These states are calculated without spin–orbit coupling, which would split Au 5d and Ta 5d."], "structure": {"cell": {"a": 5.173}, "sites": [["Ta", "6f", 0.2473, 0, 0.5], ["Rh", "1a", 0, 0, 0], ["Au", "1b", 0.5, 0.5, 0.5]], "relaxed_in": "r²SCAN", "starting_structure": "a calculated one, made by putting other elements into a structure from the Materials Project or the Crystallography Open Database and relaxing it with the learned potential PET-OMat"}, "values": {"filled_shells": {"Ta 5d": {"electrons_per_atom": 4.0, "centre_eV": -2.47, "lower_mark_eV": -5.3, "upper_mark_eV": -0.7}, "Rh 4d": {"electrons_per_atom": 8.1, "centre_eV": -3.45, "lower_mark_eV": -4.6, "upper_mark_eV": -1.6}, "Au 5d": {"electrons_per_atom": 9.3, "centre_eV": -6.15, "lower_mark_eV": -6.6, "upper_mark_eV": -3.9}}, "states_at_the_fermi_level_per_eV_per_atom": 0.79, "mean_states_per_eV_per_atom_in_ranges_from_the_fermi_level": {"−1.5 to 0 eV": 0.69, "−0.3 to 0 eV": 0.54, "0 to 0.3 eV": 1.34, "0 to 1.5 eV": 0.83}, "shares_at_the_fermi_level_percent": {"Ta 5d": 80, "Rh 4d": 6, "Au 5d": 3, "the rest": 11}, "states_at_the_fermi_level_per_eV_per_atom_of_its_element": {"Ta 5d": 0.84, "Rh 4d": 0.39, "Au 5d": 0.22}}, "ground_state": {"method": "r²SCAN", "program": "our DFT code", "energy_above_hull_meV_per_atom": 27, "magnetic_order": "none"}, "notes_on_the_results": {"notes": ["Within 1.5 eV of the Fermi level the density of states, per eV and atom and averaged over about 0.1 eV, is highest (1.39) at +0.15 eV. It stays above half of that from −0.03 to +0.97 eV. Within 1.5 eV of the Fermi level it is lowest (0.25) at +1.45 eV."]}, "run_times": {"this_property": ["Our DFT code, r²SCAN single point with density of states (8 atoms, 7×7×7 k-mesh, 13×13×13 k-mesh for the density of states): 31 s on 4 vCPUs (AMD EPYC)."]}}